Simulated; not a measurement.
{"formula": "SrZrPt2", "space_group": "P4/mmm", "property": "electric field gradients and quadrupole couplings", "method": {"name": "r²SCAN", "program": "dft", "known_error": "These runs use's own PAW data, which differ from the ground state's."}, "notes": ["The gradients are for atoms at rest. Vzz is the tensor's principal value of largest size. A coupling is the size of eQVzz/h, for the isotope's tabulated quadrupole moment Q (Stone, IAEA, INDC(NDS)-0833, 2021).", "Spin–orbit coupling is left out, which can move the gradients at and beside Pt. In our tests it moved some heavy elements' by next to nothing, and Bi's in Bi₂Se₃ by over half.", "We haven't compared a gradient at Pt with measurement, so the known error doesn't cover it."], "caution": "Some of these results are doubtful; see the notes after them.", "structure": {"cell": {"a": 3.422, "c": 7.439}, "sites": [["Sr", "1a", 0, 0, 0], ["Zr", "1b", 0, 0, 0.5], ["Pt", "2h", 0.5, 0.5, 0.3061]], "relaxed_in": "r²SCAN", "starting_structure": "a calculated one from the Alexandria database"}, "values": {"sites": {"Sr": {"Vzz_1e21_V_per_m2": -8.46, "asymmetry": 0.0, "isotope": "87Sr", "quadrupole_coupling_size_MHz": 62.4, "highest_NQR_line_MHz": 10.4}, "Zr": {"Vzz_1e21_V_per_m2": 6.13, "asymmetry": 0.0, "isotope": "91Zr", "quadrupole_coupling_size_MHz": 26.1, "highest_NQR_line_MHz": 7.83}, "Pt": {"Vzz_1e21_V_per_m2": -15.4, "asymmetry": 0.0, "Vzz_axis": "along c (towards a neighbouring Pt)"}}}, "ground_state": {"method": "r²SCAN", "program": "dft", "energy_above_hull_meV_per_atom": 67, "magnetic_order": "none"}, "notes_on_the_results": {"notes": ["By Löwdin's projections in the DFT code, Pt's d orbitals hold 9.02 electrons, and dxy + dx²−y² − (dxz + dyz)/2 − dz² is −0.03, with z along the axis of Vzz. These counts move charge from anions to cations, so they compare only between sites with like neighbours, and to about 0.03 electron. A positive imbalance makes Vzz more positive, but uneven p orbitals, which aren't counted, often outweigh it.", "The gradient at Pt is what is left of large parts that cancel.", "At Sr and Zr, a coarser mesh of k-points may change the gradient by up to a quarter, or by 0.04 × 10²¹ V/m² where it is small."]}, "run_times": {"this_property": ["r²SCAN single point with electric field gradients (4 atoms, 11,520 k-points): 49 s on 4 vCPUs (Intel Xeon).", "r²SCAN single point with electric field gradients on a coarser k-mesh as a check (4 atoms, 4,536 k-points): 34 s on 4 vCPUs (Intel Xeon).", "r²SCAN single point (4 atoms, 2,352 k-points): 43 s on 4 vCPUs (Intel Xeon).", "Together these used 8.4 vCPU-minutes."]}}